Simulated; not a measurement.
{"formula": "Tl2Mn2AsS6", "space_group": "C2/m", "property": "magnetic ground state among collinear orders", "method": {"name": "r²SCAN", "program": "dft", "known_error": "On metals of V to Ni other than oxides and halides in our tests, it told rightly whether a magnet has a net moment or is an antiferromagnet in 82 of 96, made strong magnets' net moments 14% too large on average, and gave moments to 13 of 22 that have no magnetic order. Its competing phases and elements may have used any of our builds. Put on one zero, their energies agreed within 0.13 meV per atom in nine of ten, but about one magnetic run in fifty ended in another state."}, "notes": ["The moments are spins alone, and a site's is that within a sphere whose radius is about 0.4 of its atom's shortest bond.", "A label such as S1 counts that element's sites, in the structure's order.", "The values with spin–orbit coupling rest on a further run, with no atom moved and the spins started along c. All the others leave it out.", "The polarisation is averaged over about 0.1 eV.", "Without a U, r²SCAN can turn an insulating sulfide or selenide with moments into a metal, as r²SCAN did GaV₄S₈ in our tests, though most such metals had no gap in HSE06 either.", "r²SCAN can give a metal moments that are too large, or that the real one lacks, and can choose the wrong order."], "caution": "Some of these results are doubtful; see the notes after them.", "structure": {"cell": {"a": 6.167, "b": 10.681, "c": 7.708, "beta": 104.77}, "sites": [["Tl", "4g", 0, 0.1637, 0], ["Mn", "4h", 0, 0.3323, 0.5], ["As", "2c", 0, 0, 0.5], ["S", "4i", 0.289, 0, 0.3197], ["S", "8j", 0.2308, 0.1711, 0.6802]], "relaxed_in": "r²SCAN", "starting_structure": "a calculated one from the Alexandria database"}, "values": {"magnetic_order": "ferromagnetic", "kind_of_order_is_decided_in_this_method": true, "net_moment_μB_per_formula_unit": 7.0, "magnetisation_T": 0.33, "site_moments_μB": {"Mn": 3.54, "S1": -0.1, "S2": -0.1}, "spin_polarisation_at_fermi_level_percent": 100, "whole_band_gap_of_the_insulating_spin_eV": 1.46, "with_spin_orbit": {"sizes_of_spin_moments_μB": {"Mn": 3.54}, "net_spin_moment_μB_per_formula_unit": 6.98}, "without_it_on_the_same_k_points": {"sizes_of_spin_moments_μB": {"Mn": 3.54}, "net_spin_moment_μB_per_formula_unit": 7.0}, "list_of_orders": [{"order": "parallel spins", "energy_meV_per_magnetic_atom": 0}, {"order": "spins opposed in none of the Mn–Mn pairs at 3.55 Å, none at 3.58 Å and half at 7.70 Å", "energy_meV_per_magnetic_atom": 28}, {"order": "spins opposed in none of the Mn–Mn pairs at 3.55 Å, none at 3.58 Å and all at 7.70 Å", "energy_meV_per_magnetic_atom": 61}, {"order": "spins opposed in half of the Mn–Mn pairs at 3.55 Å, none at 3.58 Å and all at 7.70 Å", "energy_meV_per_magnetic_atom": 65}, {"order": "spins opposed in all of the Mn–Mn pairs at 3.55 Å, none at 3.58 Å and none at 7.70 Å", "energy_meV_per_magnetic_atom": 73}]}, "ground_state": {"method": "r²SCAN", "program": "dft", "energy_above_hull_meV_per_atom": 66}, "notes_on_the_results": {"notes": ["By their coarse meshes of k-points, the list's energies can be several meV off.", "This is the lowest state found from 13 collinear starts. The list's distances and energies, per Mn, are from rougher runs with fewer k-points, on the structure relaxed from parallel spins. With the two compared states relaxed and with the full k-points, the best other state of short period (spins opposed in none of the pairs at 3.55 Å, all at 3.58 Å and none at 7.70 Å) lies 39 meV per Mn higher. An order that turns over less often, as with two layers up and two down, or unevenly, as with one spin in four, lies closer to parallel spins, at +23 meV per Mn with the full k-points, but isn't counted as the best other state. The list leaves out further states, from +75 up.", "The best other state, which lay at +85 meV per Mn in the rougher runs, has relaxed into a structure that differs from the ground state's by a strain of up to 1.6% and shifts of up to 0.08 Å. A start with parallel spins that is relaxed from there reaches no clearly lower form.", "It is a half-metal, with its gap in the minority spin."]}}